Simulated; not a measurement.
{"material": "amorphous SiO₂/largely crystalline HfO₂ with an oxide layer of 50% Ge and 50% Sr, at 3.6×10¹⁴ cations/cm²", "family": "thinner and thicker dipole layers between amorphous silica and largely crystalline hafnia", "design": {"dopant": "Sr", "codopant": "Ge", "share": 50, "cations": 4}, "added_cations_1e14_per_cm2": {"Ge": 1.81, "Sr": 1.81}, "method": "Learned potentials made this structure. NEP89 quenched the two films, and PET-MAD relaxed them, and then, with every mass set to 25 u, melted the middle of the stack at 5000 K, held it at 3200 K for 4.5 ps, cooled it to 1400 K in 9 ps and then to 100 K, and relaxed it. r²SCAN at 500 eV (PAW, Γ point, dipole correction) then relaxed it for up to 12 steps, towards 0.12 eV/Å. Atoms tagged 0 stayed where the potentials put them, and those tagged 2 moved as one body. The undoped stacks' and crystalline oxides' values were calculated beforehand in the DFT code, with the same PAW files. A threshold shift is the vacuum step of a blank, which is the same stack with a layer of HfO₂, less this stack's. The blank's layer has as many cations as this one. What HSE06 adds to the blank is taken from a blank with eight. No cell was tested for whether bonds still join the silica to the hafnia.", "check_against_measurements": "At this dose the method failed its check. With La, Al and Y, mean shifts from the blank were 0.165 V off, where predicting no shift gives 0.166, though the three came out in the measured order. From the stack with no layer, which wasn't the check's zero, they were 0.05 V off. The measured values were interpolated or scaled from other doses, and the other elements and quantities are unchecked at this one. No measured shift was compared for Ge. Measured with Sr alone, in other stacks: the most negative of five caps of unknown dose (Kirsch et al., Applied Physics Letters, 2008), whose shifts were 0.25 to 0.6 V in size (Sivasubramani et al., VLSI Symposium 2007).", "limits": "There is no silicon channel, gate metal or fixed charge, and the layer was put at the interface by hand. The potentials have no explicit long-range electrostatics. PET-MAD's energies favour large dipoles more than r²SCAN's do, so it probably exaggerates differences between layers. The slab's free faces can set its gap. The melt's height is fixed by an assumed volume for each oxide, which the added thickness mostly repeats.", "note": "This is one small glass. Its step scatters from glass to glass by 0.6 to 1.2 V, depending on the layer, so only the mean of many is a prediction. A state's shares are as the DFT code divides it among the atoms, and another division would give other shares.", "zero_of_the_shifts": "The blank only adds HfO₂ to HfO₂, which should shift nothing, yet its vacuum step lies 0.21 ± 0.05 V from that of the stack with no layer, for an unknown cause. So the zero of these shifts is unsure by about that much, and those from the blank were mostly more negative than the measured ones.", "threshold_shift_of_all_cells_V": {"mean": -0.44, "standard_error": 0.072, "cells": 128, "mean_from_the_stack_with_no_layer": -0.226}, "r2SCAN": {"vacuum_step_hafnia_less_silica_eV": -0.317, "slab_gap_eV": 4.086, "highest_filled_state_shares": {"O": 0.95, "Si": 0.01, "Hf": 0.03, "Sr": 0.0, "Ge": 0.0}, "lowest_empty_state_shares": {"O": 0.65, "Si": 0.32, "Hf": 0.01, "Sr": 0.0, "Ge": 0.01}, "threshold_shift_V": -1.385, "largest_force_left_eV_per_angstrom": 0.059, "dopants": {"Ge": {"effective_coordination_number": 4.59, "oxygen_bond_angstrom": 1.818, "share_of_its_oxygens_on_Si": 0.3, "share_of_its_oxygens_on_Hf": 0.7}, "Sr": {"effective_coordination_number": 4.95, "oxygen_bond_angstrom": 2.538, "share_of_its_oxygens_on_Si": 0.5, "share_of_its_oxygens_on_Hf": 0.7}}, "Si_O_Si_bridges": 40, "oxygens_on_one_Si": 15, "O_O_bonds": 0}, "structure_from_the_learned_potentials": {"cell_angstrom": [10.5, 10.5, 28.0], "elements": "O Si Si O O Si Si O O Si O O Si O O O O O Si O O O O O O O O O Si O O Si O O O Si Si O O O Si O O O Si O O Si O O Si Si Si O Si O O O O Si O O Si Si Si O Si Si O O O O O O Hf O Hf Hf O O O O Hf Hf O Hf O O O O O O Hf Hf O O Hf Hf O O Hf O O Hf Hf O O O O Hf Hf O O Hf O O Hf O O O O O Hf O O Hf O Hf O Hf O O O O Hf O O O Hf O O O O Hf O O Sr Ge O Sr Ge O O O", "tags": "0111010000010110100011110101010100000000111101111010001110010101110110011122112221212211122212112211221222211112112111221212121112222212112211211111111111", "positions_angstrom": [[0.079, 10.281, 7.81], [6.668, 2.526, 14.442], [7.972, 5.429, 10.762], [1.049, 3.352, 9.9], [1.404, 2.57, 7.606], [6.926, 3.163, 9.296], [5.028, 10.358, 7.174], [2.867, 2.865, 5.496], [10.083, 4.404, 7.83], [9.795, 4.608, 6.218], [2.537, 8.238, 8.578], [7.573, 1.958, 10.181], [1.362, 2.436, 5.985], [8.636, 0.589, 12.271], [6.035, 0.355, 11.356], [9.0, 10.304, 5.651], [8.412, 6.802, 10.013], [5.268, 10.115, 8.754], [1.043, 3.939, 8.406], [8.203, 4.44, 5.867], [8.678, 9.354, 9.712], [6.416, 5.568, 11.308], [0.023, 2.601, 12.098], [0.713, 8.757, 10.432], [4.459, 1.349, 6.871], [0.413, 9.8, 13.007], [0.972, 0.906, 5.594], [3.897, 9.575, 10.9], [0.024, 10.211, 6.173], [2.71, 7.326, 12.151], [4.045, 9.175, 6.641], [7.334, 1.325, 11.665], [6.815, 3.069, 7.65], [0.403, 8.743, 5.651], [2.076, 5.134, 8.011], [9.358, 0.05, 8.862], [3.682, 5.298, 8.233], [0.218, 3.483, 5.458], [10.279, 6.094, 5.768], [7.656, 1.917, 5.532], [5.043, 4.85, 10.853], [7.815, 7.102, 15.064], [8.947, 4.951, 11.935], [1.936, 1.012, 11.17], [0.621, 7.326, 6.392], [4.125, 5.58, 9.737], [6.783, 2.372, 12.754], [5.369, 9.729, 10.34], [6.355, 8.456, 10.426], [2.228, 7.192, 6.181], [8.612, 7.788, 13.846], [4.264, 2.882, 6.342], [7.805, 0.562, 6.396], [8.265, 0.832, 7.941], [9.487, 10.441, 13.513], [5.496, 3.439, 10.111], [7.902, 4.406, 9.518], [6.435, 10.212, 6.392], [4.238, 3.925, 7.6], [2.668, 5.753, 12.521], [4.31, 6.599, 7.48], [8.154, 7.92, 12.243], [3.308, 7.849, 7.19], [0.695, 1.944, 10.745], [1.022, 8.3, 9.008], [10.112, 1.084, 9.862], [7.058, 3.302, 6.079], [7.94, 8.202, 10.663], [3.974, 4.756, 12.076], [5.545, 3.432, 5.463], [0.199, 7.421, 7.976], [10.087, 0.638, 14.871], [9.443, 7.457, 18.825], [2.446, 1.301, 15.634], [4.122, 3.974, 21.016], [0.24, 3.977, 22.491], [2.801, 7.908, 17.201], [2.195, 9.29, 11.886], [5.538, 5.729, 20.534], [3.008, 5.724, 20.728], [2.682, 0.473, 22.539], [6.62, 8.035, 17.932], [6.786, 2.223, 22.117], [0.699, 5.609, 18.388], [8.26, 5.725, 20.729], [6.787, 9.223, 22.117], [4.576, 0.279, 18.983], [1.601, 9.666, 17.071], [1.732, 3.897, 18.208], [7.932, 7.473, 22.54], [5.491, 3.977, 22.489], [5.535, 2.227, 20.531], [0.911, 6.252, 15.042], [1.537, 9.222, 22.118], [9.633, 0.529, 18.821], [9.716, 4.09, 18.854], [1.537, 5.723, 22.119], [4.124, 7.475, 21.018], [7.585, 3.762, 14.936], [1.879, 1.04, 18.69], [1.537, 2.224, 22.117], [0.241, 0.477, 22.49], [2.592, 5.491, 14.119], [9.374, 3.974, 21.017], [9.373, 7.476, 21.017], [0.24, 7.479, 22.493], [0.286, 2.228, 20.533], [9.902, 2.298, 16.756], [2.235, 5.992, 16.76], [8.126, 7.233, 17.098], [3.233, 0.708, 17.366], [3.009, 9.223, 20.729], [5.081, 2.686, 14.596], [8.64, 4.064, 16.569], [7.932, 0.473, 22.539], [7.326, 1.191, 15.129], [8.523, 0.709, 16.648], [10.084, 5.781, 16.649], [2.682, 7.471, 22.541], [3.008, 2.226, 20.728], [4.256, 9.434, 16.906], [8.259, 9.225, 20.729], [1.48, 10.141, 14.918], [2.683, 3.973, 22.542], [9.216, 9.237, 16.891], [9.372, 0.475, 21.016], [6.785, 0.11, 17.88], [6.056, 1.837, 18.502], [8.502, 9.368, 14.192], [4.122, 0.475, 21.016], [5.49, 0.478, 22.489], [0.288, 5.729, 20.534], [8.259, 2.225, 20.727], [5.49, 7.478, 22.492], [0.052, 9.191, 18.411], [0.287, 9.228, 20.533], [1.436, 7.582, 18.604], [10.119, 7.21, 13.879], [6.787, 5.723, 22.118], [5.537, 9.227, 20.534], [1.849, 8.106, 15.24], [4.158, 7.822, 18.823], [7.933, 3.973, 22.541], [0.436, 2.376, 18.466], [7.573, 2.561, 17.531], [7.516, 5.394, 17.39], [4.036, 1.629, 12.641], [10.432, 4.286, 12.609], [0.022, 4.463, 14.328], [3.401, 3.842, 15.913], [5.399, 9.159, 18.416], [2.919, 10.142, 13.528], [4.476, 2.384, 17.516], [1.293, 5.151, 11.877]]}, "structure_after_r2SCAN": {"cell_angstrom": [10.5, 10.5, 28.0], "elements": "O Si Si O O Si Si O O Si O O Si O O O O O Si O O O O O O O O O Si O O Si O O O Si Si O O O Si O O O Si O O Si O O Si Si Si O Si O O O O Si O O Si Si Si O Si Si O O O O O O Hf O Hf Hf O O O O Hf Hf O Hf O O O O O O Hf Hf O O Hf Hf O O Hf O O Hf Hf O O O O Hf Hf O O Hf O O Hf O O O O O Hf O O Hf O Hf O Hf O O O O Hf O O O Hf O O O O Hf O O Sr Ge O Sr Ge O O O", "tags": "0111010000010110100011110101010100000000111101111010001110010101110110011122112221212211122212112211221222211112112111221212121112222212112211211111111111", "positions_angstrom": [[0.079, 10.281, 7.81], [6.522, 2.845, 14.32], [7.905, 5.486, 10.739], [1.028, 3.384, 9.9], [1.404, 2.57, 7.606], [6.843, 3.223, 9.281], [5.028, 10.358, 7.174], [2.867, 2.865, 5.496], [10.083, 4.404, 7.83], [9.795, 4.608, 6.218], [2.537, 8.238, 8.578], [7.438, 1.983, 10.12], [1.362, 2.436, 5.985], [8.506, 0.812, 12.212], [5.905, 0.414, 11.365], [9.0, 10.304, 5.651], [8.319, 6.855, 9.973], [5.268, 10.115, 8.754], [1.043, 3.939, 8.406], [8.203, 4.44, 5.867], [8.608, 9.387, 9.682], [6.363, 5.627, 11.307], [0.005, 2.691, 12.104], [0.637, 8.853, 10.371], [4.459, 1.349, 6.871], [0.285, 10.052, 12.918], [0.972, 0.906, 5.594], [3.782, 9.638, 10.828], [0.024, 10.211, 6.173], [2.603, 7.459, 12.002], [4.045, 9.175, 6.641], [7.159, 1.445, 11.625], [6.815, 3.069, 7.65], [0.403, 8.743, 5.651], [2.076, 5.134, 8.011], [9.358, 0.05, 8.862], [3.682, 5.298, 8.233], [0.218, 3.483, 5.458], [10.279, 6.094, 5.768], [7.656, 1.917, 5.532], [4.981, 4.924, 10.867], [7.635, 7.357, 14.972], [8.902, 5.008, 11.885], [1.892, 1.086, 11.137], [0.621, 7.326, 6.392], [4.079, 5.641, 9.732], [6.586, 2.557, 12.642], [5.274, 9.777, 10.341], [6.242, 8.492, 10.398], [2.228, 7.192, 6.181], [8.461, 7.993, 13.757], [4.264, 2.882, 6.342], [7.805, 0.562, 6.396], [8.265, 0.832, 7.941], [9.354, 10.67, 13.438], [5.419, 3.524, 10.094], [7.831, 4.456, 9.503], [6.435, 10.212, 6.392], [4.238, 3.925, 7.6], [2.579, 5.912, 12.439], [4.31, 6.599, 7.48], [8.007, 8.033, 12.176], [3.308, 7.849, 7.19], [0.634, 2.002, 10.743], [1.025, 8.296, 9.006], [10.064, 1.122, 9.864], [7.058, 3.302, 6.079], [7.829, 8.256, 10.6], [3.89, 4.889, 12.074], [5.545, 3.432, 5.463], [0.199, 7.421, 7.976], [9.916, 0.912, 14.776], [9.196, 7.896, 18.685], [2.321, 1.66, 15.396], [3.835, 4.442, 20.857], [-0.047, 4.444, 22.332], [2.585, 8.293, 17.071], [2.096, 9.442, 11.846], [5.25, 6.196, 20.375], [2.721, 6.191, 20.569], [2.395, 0.94, 22.38], [6.351, 8.453, 17.741], [6.499, 2.691, 21.958], [0.473, 6.027, 18.273], [7.972, 6.192, 20.57], [6.5, 9.69, 21.958], [4.311, 0.723, 18.823], [1.403, 10.071, 16.913], [1.496, 4.314, 18.11], [7.644, 7.94, 22.382], [5.204, 4.444, 22.33], [5.248, 2.694, 20.372], [0.76, 6.542, 14.946], [1.25, 9.689, 21.959], [9.376, 0.966, 18.655], [9.461, 4.527, 18.68], [1.25, 6.19, 21.96], [3.836, 7.942, 20.859], [7.476, 4.073, 14.756], [1.623, 1.464, 18.494], [1.249, 2.691, 21.958], [-0.046, 0.944, 22.331], [2.471, 5.796, 14.045], [9.087, 4.442, 20.858], [9.086, 7.943, 20.858], [-0.047, 7.946, 22.334], [-0.001, 2.695, 20.374], [9.678, 2.703, 16.599], [2.052, 6.37, 16.678], [7.89, 7.627, 16.997], [3.011, 1.123, 17.201], [2.722, 9.69, 20.57], [4.947, 3.061, 14.502], [8.433, 4.464, 16.452], [7.645, 0.94, 22.38], [7.128, 1.494, 15.014], [8.306, 1.1, 16.564], [9.886, 6.172, 16.521], [2.394, 7.938, 22.382], [2.721, 2.693, 20.569], [4.035, 9.854, 16.738], [7.971, 9.692, 20.57], [1.323, 10.468, 14.802], [2.396, 4.441, 22.383], [8.987, 9.635, 16.77], [9.085, 0.942, 20.857], [6.543, 0.523, 17.788], [5.817, 2.266, 18.377], [8.378, 9.575, 14.067], [3.835, 0.942, 20.857], [5.203, 0.946, 22.33], [0.001, 6.196, 20.375], [7.972, 2.693, 20.568], [5.203, 7.945, 22.333], [-0.17, 9.619, 18.262], [-0.0, 9.695, 20.374], [1.19, 8.012, 18.45], [9.961, 7.406, 13.749], [6.5, 6.19, 21.959], [5.25, 9.695, 20.375], [1.616, 8.422, 15.127], [3.91, 8.275, 18.686], [7.646, 4.44, 22.382], [0.188, 2.806, 18.326], [7.331, 2.966, 17.385], [7.299, 5.79, 17.279], [3.896, 1.793, 12.719], [10.39, 4.391, 12.582], [-0.025, 4.675, 14.283], [3.253, 4.243, 15.784], [5.162, 9.603, 18.258], [2.82, 10.279, 13.472], [4.249, 2.795, 17.377], [1.235, 5.237, 11.803]]}, "run_times": ["melt and quench of 2 cells with the learned potential PET-MAD, 64 runs (154 atoms): 1,842 to 5,367 s each on 4 vCPUs (AMD EPYC, Intel Xeon).", "r²SCAN relaxation, 128 runs (154 atoms): 109 to 813 s each on 16 vCPUs (AMD EPYC, Intel Xeon).", "HSE06 single point, 4 runs (154 atoms): 447 to 645 s each on 16 vCPUs (AMD EPYC)."]}